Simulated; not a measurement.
{"formula": "Sc2Ru3Si", "space_group": "P6_3/mmc", "property": "Mössbauer parameters", "of": {"nucleus": "99Ru"}, "method": {"name": "r²SCAN", "program": "dft", "known_error": "In our tests its isomer shifts missed 11 measured ones by 0.06 mm/s on average, of a range of 1.9."}, "notes": ["The parameters are for atoms at rest. Velocities are for the γ ray of 89.4 keV. The coupling is eQVzz, for the excited level's tabulated quadrupole moment Q of +231 mb (Stone, IAEA, INDC(NDS)-0833, 2021).", "The hyperfine field rests on the calculated magnetic order, leaves out its orbital and dipolar parts, which can be as large, and isn't given as a value. In our tests on two oxides, with parallel spins, it was 0.9 and 2.9 times the measured one.", "The isomer shift is against Ru metal, from the density at the nucleus by a straight line that is fitted to the measured shifts of 11 sites. Four of those are complex ions, which we calculated in salts of our own choice. We haven't compared this nucleus's calculated couplings with measured ones.", "The gradients are those of the magnetic state, whose order, uneven filling of the orbitals or slight distortion can give a site a gradient or an asymmetry that the structure's symmetry forbids.", "The remaining notes are on the crystal's structure and ground state.", "r²SCAN can give a metal moments that are too large, or that the real one lacks, and can choose the wrong order."], "caution": "The crystal's structure or ground state is in some doubt; see the notes after the results.", "structure": {"cell": {"a": 5.287, "c": 7.846}, "sites": [["Sc", "4f", "1/3", "2/3", 0.0641], ["Ru", "6h", 0.8291, 0.6582, 0.25], ["Si", "2a", 0, 0, 0]], "relaxed_in": "r²SCAN", "starting_structure": "a calculated one from the Alexandria database"}, "values": {"sites": {"Ru": {"isomer_shift_mm_per_s": 0.03, "quadrupole_coupling_mm_per_s": -0.72, "Vzz_1e21_V_per_m2": -9.24, "asymmetry": 0.66, "Vzz_axis": "at right angles to c", "contact_hyperfine_field_T": null}}}, "ground_state": {"method": "r²SCAN", "program": "dft", "energy_above_hull_meV_per_atom": 69, "magnetic_order": "ferromagnetic", "kind_of_order_is_decided_in_this_method": false}, "notes_on_the_results": {"notes": ["At Ru the calculation gives a contact hyperfine field of −16.8 T, counted as positive along the crystal's net spin moment.", "By Löwdin's projections, Ru's d orbitals hold 7.39 electrons, and dxy + dx²−y² − (dxz + dyz)/2 − dz² is +0.21, with z along the axis of Vzz. These counts move charge from anions to cations, so they compare only between sites with like neighbours, and to about 0.03 electron. A positive imbalance makes Vzz more positive, but uneven p orbitals, which aren't counted, often outweigh it.", "The remaining notes are on the crystal's structure and ground state.", "The magnetic order is undecided, since the lowest states are too close to rank with confidence.", "The ground state leaves out spin–orbit coupling, which is strong on Ru, and can change or remove the moments, and with them the order and any gap."]}, "run_times": {"this_property": ["r²SCAN single point with electric field gradients, 2 runs (12 atoms, spin-polarised): 31 s (700 k-points) and 46 s (1,152 k-points) on 16 vCPUs.", "r²SCAN single point (12 atoms, 800 k-points, spin-polarised): 24 s on 16 vCPUs (Intel Xeon).", "Together these used 27 vCPU-minutes."]}}